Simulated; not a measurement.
{"formula": "NH4YbP2O7", "space_group": "P2_1/c", "property": "relaxed structure and formation energy", "method": {"name": "r²SCAN", "program": "dft", "known_error": "On oxides and halides in our tests, it missed measured formation enthalpies by 0.07 eV per atom and volumes by 1% on average. Its competing phases and elements may have used any of our builds. Put on one zero, their energies agreed within 0.13 meV per atom in nine of ten, but about one magnetic run in fifty ended in another state."}, "notes": ["The values with spin–orbit coupling rest on a further run, with no atom moved and the spins started along c. All the others leave it out.", "The hull is built from a list of measured and predicted phases of these elements, in the same method. Most of those were relaxed by a learned potential and then loosely by DFT, which in a few left the potential's cell as it was.", "The formation energy leaves out zero-point energy, which matters with so much hydrogen, and in our tests those of compounds rich in N–H bonds lay 0.06 to 0.19 eV per atom below their measured enthalpies.", "A label such as H1 counts that element's sites, in the structure's order.", "Our list of phases has no other structure of this formula, so none was compared.", "r²SCAN binds trivalent Yb too weakly, by about 0.6 eV for each Yb atom beyond its usual error, and divalent YbCl₂ by 0.4, in our tests against measurement. It also puts Yb's filled 4f levels too high, which narrows the gap of a compound of divalent Yb or closes it.", "Beside the open 4f shell of trivalent Ce, Eu or Yb, the gap in r²SCAN usually opens at the 4f levels, and was 4 to 8 times too narrow in our tests on five oxides.", "With spin–orbit coupling a gap in r²SCAN is usually too narrow, so it needn't be nearer the real one than the gap without.", "r²SCAN can choose the wrong magnetic order, or give one to a crystal that really has none."], "caution": "Some of these results are doubtful; see the notes after them.", "values": {"formation_energy_eV_per_atom": -2.02, "energy_above_hull_meV_per_atom": 0, "cohesive_energy_eV_per_atom": 4.87, "band_gap_eV": 0.98, "gap_is_direct": false, "least_direct_gap_eV": 1.0, "density_g_per_cm3": 3.53, "volume_Å3_per_atom": 11.45, "magnetic_order": "ferromagnetic", "kind_of_order_is_decided_in_this_method": false, "net_moment_μB_per_formula_unit": 1.0, "formation_energy_with_spin_orbit_eV_per_atom": -2.029, "band_gap_with_spin_orbit_eV": 0.79, "dimensions_of_bonding": 3, "is_polar": false, "nearest_neighbours_Å": {"N–H": 1.02, "P–O": 1.5, "Yb–O": 2.17}, "neighbours": {"N": "4 H (1 at 1.02, 2 at 1.03 and 1 at 1.04 Å)", "H1": "1 N at 1.02 Å, facing 1 O at 2.34 Å (N–H···O 118°)", "H2 and H4": "1 N at 1.03 to 1.04 Å, facing 1 O at 1.80 to 1.83 Å (N–H···O 169 to 172°)", "H3": "1 N at 1.03 Å, facing 1 O at 2.08 Å (N–H···O 167°)", "Yb": "6 O at 2.17 to 2.23 Å [YbO₆ octahedron, angles 83 to 103°]", "P1 and P2": "4 O at 1.50 to 1.62 Å", "O1, O2, O3, O4, O6 and O7": "1 P at 1.50 to 1.53 Å and 1 Yb at 2.17 to 2.23 Å", "O5": "2 P at 1.62 Å (126° apart)"}, "lowest_mixture_of_other_formulas": [{"formula": "(NH4)4P4O12", "space_group": "Cmce", "share_of_atoms": 0.6, "formation_energy_eV_per_atom": -1.307, "structure_is_from": "the Materials Project"}, {"formula": "YbPO4", "space_group": "I4_1/amd", "share_of_atoms": 0.4, "formation_energy_eV_per_atom": -3.079, "structure_is_from": "the Materials Project"}], "energy_above_that_mixture_meV_per_atom": -5}, "measured": ["Measured at 120 K: a = 7.647 Å, b = 10.912 Å, c = 8.613 Å and β = 105.65° (Fejfarová et al., Acta Crystallographica E, 2008; COD 2220384). The relaxed volume is 0.7% smaller. In the measured cell, the relaxed fractional coordinates put every atom but H within 0.16 Å of its measured place, and every H within 0.33 Å. A measured place of H is often rough, above all where it was found with X-rays, which hardly see H and put it too near the atom that it is bonded to.", "Measured: volume 11.53 Å³/atom (120 K, diffraction)."], "structure": {"cell": {"a": 7.525, "b": 10.941, "c": 8.616, "beta": 104.39}, "sites": [["N", "4e", 0.1988, 0.1679, 0.0553], ["H", "4e", 0.108, 0.2371, 1.016], ["H", "4e", 0.1342, 0.102, 0.1079], ["H", "4e", 0.2359, 0.1315, 0.9583], ["H", "4e", 0.3153, 0.1985, 0.1378], ["Yb", "4e", 0.2329, 0.6022, 0.2513], ["P", "4e", 0.1346, 0.9014, 0.3162], ["P", "4e", 0.4448, 0.6387, 0.6819], ["O", "4e", 0.0154, 0.0026, 0.2211], ["O", "4e", 0.0799, 0.724, 0.7441], ["O", "4e", 0.1439, 0.5931, 0.9924], ["O", "4e", 0.3323, 0.6182, 0.5127], ["O", "4e", 0.3396, 0.5696, 0.7989], ["O", "4e", 0.3671, 0.0793, 0.7826], ["O", "4e", 0.4613, 0.727, 0.2314]], "relaxed_in": "r²SCAN", "before_relaxation": {"source": "a measured one from the Crystallography Open Database", "space_group": "P2_1/c", "cell": {"a": 7.647, "b": 10.912, "c": 8.613, "beta": 105.65}, "sites": [["N", "4e", 0.1869, 0.1767, 0.0619], ["H", "4e", 0.127, 0.233, 0.999], ["H", "4e", 0.135, 0.115, 0.097], ["H", "4e", 0.219, 0.152, 0.977], ["H", "4e", 0.294, 0.194, 0.125], ["Yb", "4e", 0.2347, 0.6003, 0.2536], ["P", "4e", 0.1317, 0.9015, 0.3181], ["P", "4e", 0.4391, 0.6369, 0.6871], ["O", "4e", 0.0107, 0.001, 0.2202], ["O", "4e", 0.0777, 0.7254, 0.7457], ["O", "4e", 0.1416, 0.592, 0.994], ["O", "4e", 0.326, 0.6145, 0.5169], ["O", "4e", 0.3335, 0.57, 0.8037], ["O", "4e", 0.3759, 0.0765, 0.7727], ["O", "4e", 0.4555, 0.7277, 0.2359]]}}, "notes_on_the_results": {"notes": ["DFT reaches this structure both by itself and after a learned potential has taken the relaxation's first steps. No distortion of lower symmetry was looked for, except any that an order of spins or orbitals brings, so the crystal may be unstable against one.", "The lowest orders that were compared lie within 1 meV per magnetic atom of each other, so in this method the crystal would order only below about 10 K, if at all, unless other pairs of spins couple more strongly.", "Through its 6 O, Yb shares corners with 6 P. Through its 4 O, each P shares corners with 3 Yb and 1 P (P–O–P 126°). That count leaves out N.", "The formation energy is relative to N₂ molecules, H₂ molecules, fcc Yb, black P (measured enthalpies usually start from red P or else from white P, which lies higher) and O₂ molecules.", "The relaxed crystal is itself among the listed phases, one from the Materials Project, and the Materials Project or the COD lists a sample in its space group.", "The magnetic order is undecided, since the lowest states are too close to rank with confidence.", "The gap depends on the order: in r²SCAN and on the same k-points, another state, with opposed spins and no net moment, has a gap that is 0.08 eV wider.", "The band gap is indirect, from Γ to the zone-boundary point k = (0.5, 0, 0). Both edges of the gap belong to the minority spin. The least direct gap within one spin lies at a point near k = (0.16, 0, −0.19). Here k is in the reciprocal axes of the conventional cell.", "Its band edges weren't searched for again with spin–orbit coupling, so its gap with that may be too wide."]}, "run_times": {"relaxation_and_ground_state": ["The learned potential PET-MAD, first guess at the structure, which DFT may not use (60 atoms): 25 s on 4 vCPUs (AMD EPYC).", "r²SCAN single point, 21 runs: from 11 s (60 atoms, 20 k-points, light settings) to 88 s (120 atoms, 12 k-points, spin-polarised, light settings) on 16 vCPUs, summing to 17 min.", "r²SCAN relaxation, 7 runs (spin-polarised): from 62 s (60 atoms, 60 k-points, 2 steps) to 4.0 min (60 atoms, 72 k-points, 2 steps) on 16 vCPUs (AMD EPYC), summing to 15 min.", "r²SCAN single point with band energies, 3 runs (60 atoms, spin-polarised): from 49 s (20 k-points, bands at 20 k-points) to 3.9 min (72 k-points, bands at 40 k-points) on 16 vCPUs (AMD EPYC), summing to 7.2 min.", "r²SCAN+SOC single point with band energies (60 atoms, 20 k-points, bands at 20 k-points): 2.2 min on 16 vCPUs (AMD EPYC).", "Together these used 11 vCPU-hours."]}}